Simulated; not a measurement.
{"formula": "Ni12IrZn3", "space_group": "P4/mmm", "property": "electric field gradients and quadrupole couplings", "method": {"name": "r²SCAN", "program": "our DFT code", "known_error": "These runs use our DFT code's usual PAW data, as the ground state did."}, "notes": ["The gradients are for atoms at rest. Vzz is the tensor's principal value of largest size. A coupling is the size of eQVzz/h, for the isotope's tabulated quadrupole moment Q (Stone, IAEA, INDC(NDS)-0833, 2021). A site's number counts its element's sites in the structure's order.", "Spin–orbit coupling is left out, which can move the gradients at and beside Ir. In our tests it moved some heavy elements' by next to nothing, and Bi's in Bi₂Se₃ by over half.", "The gradients are those of the magnetic state, whose order, uneven filling of the orbitals or slight distortion can give a site a gradient or an asymmetry that the structure's symmetry forbids. Where it makes a site's atoms differ, the largest is given. An NQR line leaves out the hyperfine field of that order, which would split it.", "The remaining notes are on the crystal's structure and ground state.", "The magnetic orders were compared without spin–orbit coupling, which is strong on Ir, and can change which is lowest.", "r²SCAN can give a metal moments that are too large, or that the real one lacks, and can choose the wrong order."], "caution": "Some of these results are doubtful; see the notes after them.", "values": {"sites": {"Ni1": {"Vzz_1e21_V_per_m2": 0.55, "asymmetry": 0.0, "isotope": "61Ni", "quadrupole_coupling_size_MHz": 2.14, "highest_NQR_line_MHz": 1.07}, "Ni2": {"Vzz_1e21_V_per_m2": -0.04}, "Ni3": {"Vzz_1e21_V_per_m2": 0.78, "asymmetry": 0.0, "isotope": "61Ni", "quadrupole_coupling_size_MHz": 3.07, "highest_NQR_line_MHz": 1.54}, "Ni4": {"Vzz_1e21_V_per_m2": 0.42, "asymmetry": 0.18, "isotope": "61Ni", "quadrupole_coupling_size_MHz": 1.64, "highest_NQR_line_MHz": 0.826}, "Ni5": {"Vzz_1e21_V_per_m2": 0.27, "asymmetry": 0.77, "isotope": "61Ni", "quadrupole_coupling_size_MHz": 1.04, "highest_NQR_line_MHz": 0.57}, "Ir": {"Vzz_1e21_V_per_m2": -2.88, "asymmetry": 0.0, "Vzz_axis": "along c", "isotope": "191Ir", "quadrupole_coupling_size_MHz": 56.9, "highest_NQR_line_MHz": 28.5}, "Zn1": {"Vzz_1e21_V_per_m2": 0.11, "asymmetry": 0.0, "isotope": "67Zn", "quadrupole_coupling_size_MHz": 0.322, "highest_NQR_line_MHz": 0.097}, "Zn2": {"Vzz_1e21_V_per_m2": 0.36, "asymmetry": 0.0, "isotope": "67Zn", "quadrupole_coupling_size_MHz": 1.05, "highest_NQR_line_MHz": 0.315}}}, "structure": {"cell": {"a": 3.563, "c": 14.061}, "sites": [["Ni", "1a", 0, 0, 0], ["Ni", "1b", 0, 0, 0.5], ["Ni", "2g", 0, 0, 0.2514], ["Ni", "4i", 0, 0.5, 0.1272], ["Ni", "4i", 0, 0.5, 0.376], ["Ir", "1c", 0.5, 0.5, 0], ["Zn", "1d", 0.5, 0.5, 0.5], ["Zn", "2h", 0.5, 0.5, 0.2537]], "relaxed_in": "r²SCAN", "starting_structure": "a calculated one from the Alexandria database"}, "ground_state": {"method": "r²SCAN", "program": "our DFT code", "energy_above_hull_meV_per_atom": 15, "magnetic_order": "ferromagnetic"}, "notes_on_the_results": {"notes": ["At Ir, a coarser mesh of k-points changes the gradient by 8%.", "By Löwdin's projections in our DFT code, Ir's d orbitals hold 8.10 electrons, and dxy + dx²−y² − (dxz + dyz)/2 − dz² is −0.02, with z along the axis of Vzz. These counts move charge from anions to cations, so they compare only between sites with like neighbours, and to about 0.03 electron. A positive imbalance makes Vzz more positive, but uneven p orbitals, which aren't counted, often outweigh it.", "The gradient at Ir is less sure than the known error says.", "The gradient at Ni1, Ni2, Ni3, Ni4 and Ni5 is less sure than the known error says. In our repeats of gradients over 0.3 × 10²¹ V/m² that passed our other checks, our DFT code's and VASP's sizes differed by over a quarter at 17 of 48 sites of Ni, against 4% of the sites of most other elements.", "At Ni1, Ni2, Ni3, Ni4, Ni5, Zn1 and Zn2, a coarser mesh of k-points may change the gradient by up to a quarter, or by 0.04 × 10²¹ V/m² where it is small.", "At Ni2 the asymmetry comes out as 0.00, and 61Ni's coupling and highest NQR line as 0.143 and 0.072 MHz. Only Vzz is given as a value, and it shows only that the gradient is near zero, since in a metal so small a one may be mostly the k-mesh's noise."]}, "run_times": {"this_property": ["Our DFT code, r²SCAN single point with electric field gradients (16 atoms, 1,014 k-points, spin-polarised): 64 s on 16 vCPUs (Intel Xeon).", "Our DFT code, r²SCAN single point with electric field gradients on a coarser k-mesh as a check (16 atoms, 484 k-points, spin-polarised): 1.7 min on 4 vCPUs (Intel Xeon).", "Our DFT code, r²SCAN single point (16 atoms, 1,176 k-points, spin-polarised): 86 s on 16 vCPUs (AMD EPYC).", "Together these used 47 vCPU-minutes."]}}